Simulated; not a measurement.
{"formula": "Y3Rh8In", "space_group": "R3m", "property": "plasma frequency and Fermi velocity", "method": {"name": "r²SCAN", "program": "The DFT code and BoltzTraP2 26.3.1", "known_error": "In our tests on 28 metals, its plasma frequencies missed the measured ones by 13% in the median and were mostly too high, most of all in the magnets Fe and FeSn, at 1.7 and 2.6 times the measured."}, "notes": ["BoltzTraP2 interpolated the bands from 728 irreducible k-points. The sums over the Fermi surface are at 300 K, without spin–orbit coupling. The plasma frequency is Drude's, unscreened. All electrons are taken to have one mean free path λ, which isn't calculated. Correlations that make electrons heavier are left out."], "values": {"plasma_frequency_eV": 3.12, "rms_fermi_velocity_1e5_m_per_s": 2.75, "resistivity_times_mean_free_path_1e-16_ohm_m2": 15.9, "lowest_plasma_frequency_eV": 2.79, "highest_plasma_frequency_eV": 3.27, "resistivity_times_mean_free_path_along_best_axis_1e-16_ohm_m2": 14.6, "resistivity_times_mean_free_path_along_worst_axis_1e-16_ohm_m2": 19.4}, "structure": {"cell": {"a": 5.272, "c": 25.86}, "sites": [["Y", "3a", 0, 0, 0], ["Y", "3a", 0, 0, 0.1277], ["Y", "3a", 0, 0, 0.5075], ["Rh", "3a", 0, 0, 0.3154], ["Rh", "3a", 0, 0, 0.8155], ["Rh", "9b", 0.1672, 0.8328, 0.3986], ["Rh", "9b", 0.167, 0.833, 0.8996], ["In", "3a", 0, 0, 0.63]], "relaxed_in": "r²SCAN", "starting_structure": "a calculated one from the Alexandria database"}, "ground_state": {"method": "r²SCAN", "program": "dft", "energy_above_hull_meV_per_atom": 30, "magnetic_order": "none"}, "notes_on_the_results": {"notes": ["The plasma frequency is 3.27 eV in the ab plane and 2.79 along c, with a root mean square of 3.12. On their own k-mesh, these sums have 0.85 states per eV and atom at the Fermi level.", "The resistivity times λ is 14.6 × 10⁻¹⁶ Ω m² in the ab plane and 19.4 along c, with a harmonic mean of 15.9."]}, "run_times": {"this_property": ["r²SCAN single point with band energies (12 atoms, 256 k-points, bands at 48 k-points): 38 s on 4 vCPUs (AMD EPYC).", "r²SCAN single point with band energies, 6 runs (12 atoms, 256 k-points): from 16 s (bands at 132 k-points) to 41 s (bands at 728 k-points) on 16 vCPUs (AMD EPYC), summing to 2.8 min.", "BoltzTraP2, band interpolation and Boltzmann transport, 4 runs (12 atoms, 8 bands): from 3 s (48 irreducible k-points) to 5 s (728 irreducible k-points) on 4 vCPUs (Intel Xeon), summing to 15 s.", "Together these used 48 vCPU-minutes."]}}